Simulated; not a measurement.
{"formula": "CsTi5Te8", "space_group": "C2/m", "property": "magnetic moments under pressure", "method": {"name": "r²SCAN+rVV10, from cells of slightly less and more volume with the shape and atoms relaxed, at 0 K", "program": "dft", "known_error": "In our tests of r²SCAN on three strongly magnetic metals, the net moment's fall with pressure was within 12% of the measured one in two of them, but three times too small in YFe₂, and in 29 crystals whose d ln m/d ln V was 1 or more, another meta-GGA found no magnetic order in half, and typically differed by a factor of two in the rest."}, "notes": ["The values leave out spin–orbit coupling.", "The remaining notes are on the crystal's structure and ground state.", "r²SCAN+rVV10 can give a metal moments that are too large, or that the real one lacks, and can choose the wrong order."], "caution": "The crystal's structure or ground state is in some doubt; see the notes after the results.", "structure": {"cell": {"a": 19.209, "b": 3.93, "c": 13.466, "beta": 130.71}, "sites": [["Cs", "2a", 0, 0, 0], ["Ti", "2c", 0, 0, 0.5], ["Ti", "4i", 0.1552, 0, 0.4662], ["Ti", "4i", 0.3238, 0, 0.1523], ["Te", "4i", 0.038, 0, 0.7385], ["Te", "4i", 0.3051, 0, 0.9314], ["Te", "4i", 0.3402, 0, 0.6755], ["Te", "4i", 0.3625, 0, 0.3977]], "relaxed_in": "r²SCAN+rVV10", "starting_structure": "a calculated one from the Open Quantum Materials Database"}, "values": {"log_moment_slope_with_log_volume": 1.11, "hydrostatic_bulk_modulus_GPa": 41.8}, "ground_state": {"method": "r²SCAN+rVV10", "program": "dft", "energy_above_hull_meV_per_atom": 5, "magnetic_order": "ferrimagnetic"}, "notes_on_the_results": {"notes": ["With 2% less and more volume (steps of 0.02 in ln V), and the shape and atoms relaxed, in the same magnetic order, the pressure changes by +0.88 and −0.79 GPa, which is a bulk modulus of 41.8 GPa. Each 1% of volume changes a by 0.31%, b by 0.33% and c by 0.39%, and the angles too.", "The integral of the spin density's size, which is 0.37 μB per atom, changes by −2.24% when squeezed and by +2.20% when stretched, so d ln m/d ln V is 1.11. The net moment changes by +0.013 and −0.011 μB per formula unit.", "The remaining notes are on the crystal's structure and ground state.", "The crystal lies 5 meV per atom above another structure of this formula, one built by analogy with a form of CsTi₅Se₈, in space group C2/m too but with its atoms arranged differently."]}, "run_times": {"this_property": ["r²SCAN+rVV10 relaxation in a fixed cell, 7 runs (14 atoms, 240 k-points, spin-polarised): from 60 s (3 steps) to 1.7 min (4 steps) on 16 vCPUs (AMD EPYC), summing to 10 min."]}}